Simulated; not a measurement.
{"material": "amorphous SiO₂/largely crystalline HfO₂ with an oxide layer of 50% Dy and 50% W", "family": "dipole layers between amorphous silica and largely crystalline hafnia", "design": {"dopant": "Dy", "codopant": "W", "share": 50}, "added_cations_1e14_per_cm2": {"Dy": 3.63, "W": 3.63}, "method": "Learned potentials made this structure. NEP89 quenched the two films, and PET-MAD relaxed them, and then, with every mass set to 25 u, melted the middle of the stack at 5000 K, held it at 3200 K for 4.5 ps, cooled it to 1400 K in 9 ps and then to 100 K, and relaxed it. r²SCAN in our DFT code at 500 eV (PAW, Γ point, dipole correction) then relaxed it for up to 12 steps, towards 0.12 eV/Å. Atoms tagged 0 stayed where the potentials put them, and those tagged 2 moved as one body. The undoped stacks' and crystalline oxides' values were calculated beforehand in our DFT code, with the same PAW files. A threshold shift is the vacuum step of a blank, which is the same stack with a layer of HfO₂, less this stack's. The learned potential is poor for open 4f shells, so it melted Y in place of Dy, and only the DFT relaxation tells the two apart. There Dy is trivalent, with its 4f electrons held in the core, so their levels are left out of the gap.", "check_against_measurements": "This method missed its check: for six elements, differences between mean shifts were 0.32 V off, where 0.25 was allowed and predicting no change gives 0.44. That supports a large change's direction, and not its size. The other quantities are unchecked. Measured with Dy alone, in other stacks: about −0.25 V from a 1 nm cap, of which an unknown share reached the interface (Van Elshocht et al., Journal of Vacuum Science and Technology B 27, 209, 2009). No measured shift was compared for W.", "limits": "There is no silicon channel, gate metal or fixed charge, and the layer was put at the interface by hand. The potentials have no explicit long-range electrostatics. PET-MAD's energies favour large dipoles more than r²SCAN's do, so it probably exaggerates differences between layers. The slab's free faces can set its gap. The melt's height is fixed by an assumed volume for each oxide, which the added thickness mostly repeats.", "note": "This is one small glass. Its step scatters from glass to glass by 0.6 to 1.2 V, depending on the layer, so only the mean of many is a prediction. A state's shares are as our DFT code divides it among the atoms, and another division would give other shares.", "caution": "Some of these results are doubtful; see the notes after them.", "zero_of_the_shifts": "The blank only adds HfO₂ to HfO₂, which should shift nothing, yet its vacuum step lies 0.26 ± 0.05 V from that of the stack with no layer, for an unknown cause. So the zero of these shifts is unsure by about that much, and those from the blank were mostly more negative than the measured ones.", "threshold_shift_of_all_cells_V": {"mean": -0.297, "standard_error": 0.073, "cells": 128, "mean_from_the_stack_with_no_layer": -0.032}, "r2SCAN": {"vacuum_step_hafnia_less_silica_eV": 0.118, "slab_gap_eV": 1.998, "highest_filled_state_shares": {"O": 0.95, "Si": 0.0, "Hf": 0.05, "W": 0.0, "Dy": 0.0}, "lowest_empty_state_shares": {"O": 0.42, "Si": 0.01, "Hf": 0.0, "W": 0.56, "Dy": 0.02}, "threshold_shift_V": -1.22, "largest_force_left_eV_per_angstrom": 0.101, "dopants": {"Dy": {"effective_coordination_number": 5.41, "oxygen_bond_angstrom": 2.261, "share_of_its_oxygens_on_Si": 0.26, "share_of_its_oxygens_on_Hf": 0.32}, "W": {"effective_coordination_number": 3.96, "oxygen_bond_angstrom": 1.8, "share_of_its_oxygens_on_Si": 0.29, "share_of_its_oxygens_on_Hf": 0.18}}, "Si_O_Si_bridges": 43, "oxygens_on_one_Si": 10, "O_O_bonds": 0}, "structure_from_the_learned_potentials": {"cell_angstrom": [10.5, 10.5, 30.0], "elements": "O Si O Si O O Si Si O Si O Si O O O O Si O O O O Si Si O O O Si O O O O O Si O O O O Si O O O O Si O O Si Si Si O O O Si O O Si O O O O O O Si Si O O O O O Si Si Si Si O O O O O Hf O Hf O Hf O O O O Hf O O O Hf O O O Hf Hf O O O O O Hf O O O Hf O O O O O Hf Hf Hf Hf Hf Hf O O Hf O O O O Hf Hf O Hf O O Hf O Hf O O O O Hf Hf Hf O O O O O O W O O Dy O Dy O O O O O O O O Dy W O O O Dy O W W O", "tags": "11000111100000111010100001100110101010001001010000001100100111111111110012121112111122121221121111122122122212211212212221221212222211112212121111111111111111111111111111", "positions_angstrom": [[9.465, 9.092, 11.656], [6.361, 3.357, 10.713], [5.775, 4.204, 5.534], [0.482, 7.724, 6.177], [7.397, 4.171, 7.544], [2.738, 3.732, 10.004], [5.392, 0.43, 10.624], [4.282, 7.092, 11.677], [6.63, 3.65, 12.279], [7.151, 4.893, 6.097], [1.87, 5.605, 8.412], [2.647, 4.184, 8.423], [4.549, 8.046, 6.435], [10.038, 4.964, 7.408], [7.383, 2.715, 9.635], [6.361, 4.917, 10.162], [6.412, 6.49, 9.762], [0.224, 9.252, 5.633], [7.685, 7.546, 9.565], [6.677, 8.81, 7.548], [5.275, 2.103, 10.63], [1.114, 0.074, 6.085], [10.056, 5.0, 5.777], [2.691, 8.866, 8.338], [0.391, 0.531, 7.454], [1.316, 5.231, 11.721], [2.704, 4.436, 11.465], [0.072, 7.45, 7.753], [1.223, 1.496, 5.304], [10.081, 5.714, 9.855], [0.354, 0.91, 12.008], [8.544, 4.627, 5.273], [2.875, 9.249, 9.885], [0.797, 4.043, 5.297], [2.77, 3.425, 12.762], [3.434, 2.932, 5.588], [6.721, 10.194, 9.82], [5.918, 7.465, 7.066], [4.088, 4.281, 7.687], [10.306, 6.548, 5.295], [4.502, 7.433, 13.228], [8.363, 1.619, 7.638], [0.286, 5.98, 8.433], [9.906, 3.445, 11.393], [2.669, 10.062, 6.139], [6.361, 3.852, 13.845], [9.507, 0.617, 8.261], [7.537, 9.067, 8.894], [5.611, 6.534, 8.358], [2.092, 7.518, 6.125], [8.942, 9.605, 8.366], [4.738, 3.371, 6.491], [8.337, 1.414, 12.096], [9.781, 1.261, 9.743], [7.131, 2.637, 8.028], [1.788, 3.089, 7.55], [5.395, 0.636, 17.073], [5.706, 2.26, 7.261], [6.842, 6.506, 6.129], [5.26, 5.014, 14.183], [4.0, 10.411, 9.955], [9.652, 1.795, 11.272], [4.999, 6.624, 14.542], [5.719, 7.278, 10.993], [3.874, 5.523, 11.555], [3.236, 8.008, 10.876], [5.569, 10.394, 12.109], [1.394, 9.688, 10.373], [0.443, 9.831, 11.656], [10.278, 5.019, 11.288], [1.808, 2.898, 5.913], [3.081, 8.616, 6.773], [0.214, 10.446, 19.082], [2.001, 9.005, 24.723], [7.552, 5.68, 18.919], [5.501, 9.003, 24.719], [3.612, 0.442, 19.043], [0.36, 6.755, 20.698], [5.138, 5.744, 17.964], [3.752, 2.605, 24.285], [6.839, 8.547, 19.796], [3.72, 1.704, 20.626], [7.082, 10.04, 14.937], [1.934, 2.668, 20.829], [3.754, 4.075, 22.894], [7.253, 4.074, 22.903], [3.545, 6.89, 17.557], [2.01, 6.562, 24.668], [1.655, 8.016, 17.649], [0.25, 4.078, 22.907], [7.25, 2.601, 24.29], [7.273, 0.489, 19.002], [5.747, 5.546, 20.939], [9.0, 6.561, 24.675], [5.573, 4.305, 19.401], [0.291, 1.48, 20.554], [9.082, 2.676, 20.786], [9.239, 7.882, 20.154], [1.829, 5.322, 21.004], [2.005, 3.753, 24.715], [7.255, 1.348, 22.704], [5.444, 9.874, 18.983], [3.759, 6.603, 22.709], [0.243, 1.352, 22.709], [5.849, 2.362, 14.42], [5.504, 5.192, 23.191], [0.248, 9.323, 22.909], [7.254, 6.601, 22.712], [7.266, 3.197, 19.162], [3.75, 9.323, 22.902], [8.999, 3.752, 24.723], [9.069, 4.169, 19.328], [1.867, 4.184, 19.379], [3.752, 7.854, 24.296], [2.104, 9.441, 19.197], [0.251, 7.856, 24.303], [9.001, 5.193, 23.199], [1.697, 8.105, 20.501], [5.502, 1.309, 24.655], [7.251, 7.853, 24.299], [3.75, 1.348, 22.703], [0.281, 2.961, 18.94], [7.253, 9.32, 22.905], [5.502, 6.559, 24.669], [8.789, 9.634, 19.298], [0.249, 2.605, 24.293], [2.294, 5.364, 17.723], [5.502, 10.437, 23.186], [0.253, 6.604, 22.717], [8.999, 9.004, 24.727], [1.999, 10.44, 23.192], [5.498, 3.751, 24.716], [7.376, 6.793, 20.576], [8.043, 1.703, 16.289], [1.995, 0.188, 21.028], [8.996, 5.428, 21.068], [1.999, 1.313, 24.66], [8.999, 10.44, 23.193], [7.241, 1.706, 20.632], [2.004, 5.194, 23.193], [0.732, 1.99, 14.537], [8.997, 1.31, 24.666], [8.951, 0.168, 21.037], [5.496, 2.752, 20.875], [0.96, 4.496, 15.235], [8.714, 9.574, 17.156], [6.278, 1.862, 16.177], [8.635, 8.338, 14.015], [7.708, 4.206, 14.682], [0.337, 6.33, 16.923], [8.647, 7.131, 16.435], [7.13, 5.512, 16.726], [3.827, 6.822, 15.61], [3.214, 2.75, 15.594], [5.454, 0.202, 20.918], [9.149, 4.461, 17.123], [1.01, 8.811, 12.864], [5.962, 3.395, 16.971], [3.993, 8.438, 18.814], [9.519, 6.08, 12.316], [7.535, 10.051, 12.723], [7.577, 8.688, 16.095], [6.237, 8.656, 17.235], [3.745, 3.428, 19.216], [0.339, 6.978, 14.612], [9.462, 3.182, 15.498], [0.113, 5.619, 19.022], [2.004, 3.216, 14.49], [10.056, 7.641, 13.219], [6.424, 7.108, 15.145]]}, "structure_after_r2SCAN": {"cell_angstrom": [10.5, 10.5, 30.0], "elements": "O Si O Si O O Si Si O Si O Si O O O O Si O O O O Si Si O O O Si O O O O O Si O O O O Si O O O O Si O O Si Si Si O O O Si O O Si O O O O O O Si Si O O O O O Si Si Si Si O O O O O Hf O Hf O Hf O O O O Hf O O O Hf O O O Hf Hf O O O O O Hf O O O Hf O O O O O Hf Hf Hf Hf Hf Hf O O Hf O O O O Hf Hf O Hf O O Hf O Hf O O O O Hf Hf Hf O O O O O O W O O Dy O Dy O O O O O O O O Dy W O O O Dy O W W O", "tags": "11000111100000111010100001100110101010001001010000001100100111111111110012121112111122121221121111122122122212211212212221221212222211112212121111111111111111111111111111", "positions_angstrom": [[9.543, 9.153, 11.664], [6.368, 3.352, 10.704], [5.775, 4.204, 5.534], [0.482, 7.724, 6.177], [7.397, 4.171, 7.544], [2.731, 3.686, 9.98], [5.437, 0.417, 10.631], [4.284, 7.031, 11.644], [6.618, 3.638, 12.262], [7.151, 4.893, 6.097], [1.87, 5.605, 8.412], [2.647, 4.184, 8.423], [4.549, 8.046, 6.435], [10.038, 4.964, 7.408], [7.395, 2.71, 9.628], [6.403, 4.912, 10.145], [6.429, 6.486, 9.755], [0.224, 9.252, 5.633], [7.696, 7.542, 9.547], [6.677, 8.81, 7.548], [5.288, 2.09, 10.599], [1.114, 0.074, 6.085], [10.056, 5.0, 5.777], [2.691, 8.866, 8.338], [0.391, 0.531, 7.454], [1.375, 5.243, 11.675], [2.728, 4.387, 11.446], [0.072, 7.45, 7.753], [1.223, 1.496, 5.304], [10.088, 5.731, 9.852], [0.43, 0.988, 11.971], [8.544, 4.627, 5.273], [2.907, 9.223, 9.891], [0.797, 4.043, 5.297], [2.764, 3.362, 12.719], [3.434, 2.932, 5.588], [6.746, 10.209, 9.793], [5.918, 7.465, 7.066], [4.088, 4.281, 7.687], [10.306, 6.548, 5.295], [4.473, 7.351, 13.194], [8.363, 1.619, 7.638], [0.286, 5.98, 8.433], [9.934, 3.49, 11.374], [2.669, 10.062, 6.139], [6.363, 3.785, 13.842], [9.507, 0.617, 8.261], [7.537, 9.067, 8.894], [5.611, 6.534, 8.358], [2.092, 7.518, 6.125], [8.942, 9.605, 8.366], [4.738, 3.371, 6.491], [8.403, 1.457, 12.122], [9.786, 1.276, 9.733], [7.131, 2.637, 8.028], [1.788, 3.089, 7.55], [5.411, 0.526, 16.998], [5.706, 2.26, 7.261], [6.842, 6.506, 6.129], [5.264, 4.949, 14.177], [4.061, 10.348, 9.974], [9.693, 1.837, 11.26], [5.027, 6.572, 14.509], [5.719, 7.273, 10.968], [3.924, 5.451, 11.486], [3.224, 7.936, 10.836], [5.658, 10.409, 12.114], [1.454, 9.727, 10.382], [0.509, 9.895, 11.666], [10.322, 5.063, 11.296], [1.808, 2.898, 5.913], [3.081, 8.616, 6.773], [0.246, 10.324, 19.019], [2.037, 8.882, 24.654], [7.573, 5.555, 18.852], [5.537, 8.88, 24.65], [3.652, 0.333, 18.979], [0.402, 6.636, 20.64], [5.165, 5.642, 17.898], [3.788, 2.483, 24.216], [6.868, 8.429, 19.762], [3.747, 1.599, 20.567], [7.103, 9.986, 14.911], [1.953, 2.559, 20.758], [3.79, 3.952, 22.825], [7.29, 3.951, 22.834], [3.569, 6.774, 17.522], [2.046, 6.44, 24.599], [1.666, 7.892, 17.608], [0.287, 3.955, 22.838], [7.287, 2.478, 24.221], [7.3, 0.359, 18.935], [5.79, 5.422, 20.86], [9.037, 6.438, 24.606], [5.611, 4.173, 19.334], [0.324, 1.361, 20.488], [9.12, 2.561, 20.732], [9.274, 7.739, 20.032], [1.87, 5.212, 20.918], [2.041, 3.631, 24.646], [7.292, 1.226, 22.635], [5.478, 9.751, 18.952], [3.796, 6.481, 22.64], [0.28, 1.229, 22.64], [5.849, 2.292, 14.37], [5.54, 5.07, 23.122], [0.285, 9.201, 22.84], [7.29, 6.479, 22.644], [7.311, 3.065, 19.098], [3.786, 9.201, 22.834], [9.036, 3.63, 24.654], [9.099, 4.05, 19.283], [1.889, 4.06, 19.309], [3.789, 7.732, 24.227], [2.139, 9.332, 19.149], [0.287, 7.734, 24.234], [9.038, 5.071, 23.13], [1.722, 8.0, 20.45], [5.539, 1.187, 24.586], [7.288, 7.731, 24.23], [3.786, 1.226, 22.634], [0.301, 2.832, 18.858], [7.29, 9.198, 22.836], [5.539, 6.437, 24.6], [8.827, 9.514, 19.252], [0.286, 2.483, 24.224], [2.317, 5.242, 17.633], [5.538, 10.314, 23.117], [0.29, 6.482, 22.648], [9.036, 8.882, 24.658], [2.036, 10.318, 23.123], [5.535, 3.629, 24.647], [7.41, 6.67, 20.521], [8.057, 1.624, 16.254], [2.034, 0.079, 20.952], [9.032, 5.31, 20.997], [2.036, 1.191, 24.591], [9.036, 10.318, 23.124], [7.274, 1.584, 20.57], [2.041, 5.071, 23.124], [0.773, 1.887, 14.571], [9.034, 1.188, 24.597], [8.986, 0.045, 20.963], [5.533, 2.633, 20.803], [0.975, 4.446, 15.131], [8.777, 9.485, 17.092], [6.288, 1.768, 16.134], [8.767, 8.367, 14.029], [7.726, 4.115, 14.656], [0.375, 6.222, 16.899], [8.678, 7.033, 16.35], [7.154, 5.441, 16.685], [3.87, 6.788, 15.583], [3.234, 2.735, 15.588], [5.489, 0.086, 20.855], [9.177, 4.383, 17.065], [1.097, 8.92, 12.89], [5.979, 3.297, 16.945], [4.022, 8.32, 18.767], [9.621, 6.138, 12.334], [7.615, 10.079, 12.765], [7.629, 8.607, 16.051], [6.3, 8.522, 17.196], [3.773, 3.314, 19.156], [0.494, 7.024, 14.609], [9.471, 3.077, 15.491], [0.153, 5.486, 18.964], [2.017, 3.136, 14.465], [10.193, 7.694, 13.241], [6.477, 7.055, 15.032]]}, "notes_on_the_results": {"known_limit": "Where our DFT code holds a lanthanide's 4f shell in the core, it uses pslibrary's PAW files with an added f projector. That projector was set by agreement with VASP, so a repeat in VASP isn't wholly independent. "}, "run_times": ["melt and quench of 2 cells with the learned potential PET-MAD, 64 runs (170 atoms): 2,054 to 5,430 s each on 4 vCPUs (AMD EPYC, Intel Xeon).", "r²SCAN relaxation in our DFT code, 128 runs (170 atoms): 115 to 960 s each on 16 vCPUs (AMD EPYC, Intel Xeon).", "HSE06 single point in our DFT code, 4 runs (170 atoms): 704 to 1,156 s each on 16 vCPUs (AMD EPYC, Intel Xeon)."]}